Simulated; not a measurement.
{"formula": "Ba2(O2)F2", "space_group": "P2_1/c", "property": "electric field gradients and quadrupole couplings", "method": {"name": "r²SCAN", "program": "dft", "known_error": "In our tests on 74 crystals, 83 quadrupole couplings of various elements lay typically 10% from the measured ones, and within 25% four times in five, though small ones can be far off."}, "notes": ["The gradients are for atoms at rest. Vzz is the tensor's principal value of largest size. A coupling is the size of eQVzz/h, for the isotope's tabulated quadrupole moment Q (Stone, IAEA, INDC(NDS)-0833, 2021).", "The remaining notes are on the crystal's structure and ground state.", "The gap in r²SCAN is typically 20 to 30% too narrow, by our tests."], "caution": "The crystal's structure or ground state is in some doubt; see the notes after the results.", "structure": {"cell": {"a": 6.522, "b": 5.544, "c": 6.313, "beta": 98.67}, "sites": [["Ba", "4e", 0.248, 0.0101, 0.2773], ["O", "4e", 0.4624, 0.1193, 0.9569], ["F", "4e", 0.0137, 0.747, 0.9984]], "relaxed_in": "r²SCAN", "starting_structure": "a calculated one from the Alexandria database"}, "values": {"sites": {"Ba": {"Vzz_1e21_V_per_m2": -11.6, "asymmetry": 0.55, "isotope": "137Ba", "quadrupole_coupling_size_MHz": 66.1, "highest_NQR_line_MHz": 34.7}, "O": {"Vzz_1e21_V_per_m2": 29.2, "asymmetry": 0.03, "Vzz_axis": "towards a neighbouring O", "isotope": "17O", "quadrupole_coupling_size_MHz": 18.1, "highest_NQR_line_MHz": 5.43}, "F": {"Vzz_1e21_V_per_m2": -1.83, "asymmetry": 0.37}}}, "ground_state": {"method": "r²SCAN", "program": "dft", "energy_above_hull_meV_per_atom": 94, "magnetic_order": "none"}, "notes_on_the_results": {"notes": ["Among the atoms of O, Vzz lies along 2 different directions.", "By Löwdin's projections, O's p orbital along the axis of Vzz holds 1.05 electrons, and the two across it 1.81 each on average. These counts move charge from anions to cations, so they compare only between sites with like neighbours, and to about 0.03 electron. In our tests such counts followed large changes of a gradient, but not always those of about 10%.", "The remaining notes are on the crystal's structure and ground state.", "Another structure of this formula, one from OQMD in space group C2/m, lies 76 meV per atom below the crystal."]}, "run_times": {"this_property": ["r²SCAN single point with electric field gradients (12 atoms, 168 k-points): 20 s on 4 vCPUs (Intel Xeon).", "r²SCAN single point (12 atoms, 168 k-points): 30 s on 4 vCPUs (Intel Xeon).", "Together these used 3.3 vCPU-minutes."]}}